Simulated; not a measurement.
{"formula": "BaSnSi3O9", "space_group": "P-6c2", "property": "second-order optical susceptibility", "method": {"name": "r²SCAN perturbation theory to third order, for the electrons at low frequency with the ions held", "program": "The DFT code, with our own scripts for the figures over directions", "known_error": "In our tests on 17 crystals with gaps over 1.5 eV in r²SCAN, a main entry was typically 15% from the one measured with infrared light and at worst 3 times it, in NaNO₂, and small entries were far rougher."}, "notes": ["The response has local fields but no excitons, and keeps r²SCAN's own gap, which is about 4.7 eV on its k-mesh, though a mesh can miss the band edges.", "d is half of χ⁽²⁾, in Voigt's notation with x along a and z along c. Symmetry, and Kleinman's at low frequency, gives the entries that aren't listed, and all change sign in the inverted crystal.", "A powder's d is Kurtz and Perry's root mean square over orientations, which ignores phase matching. The largest d is a size, without its sign.", "Miller's ratio is the powder's d over the cube of the mean linear susceptibility.", "A direction in square brackets is a lattice vector's.", "The values leave out spin–orbit coupling.", "The remaining notes are on the crystal's structure and ground state.", "The gap in r²SCAN is typically 20 to 30% too narrow, by our tests."], "structure": {"cell": {"a": 6.753, "c": 9.888}, "sites": [["Ba", "2a", 0, 0, 0], ["Sn", "2c", "1/3", "2/3", 0], ["Si", "6k", 0.4479, 0.0503, 0.25], ["O", "6k", 0.4173, 0.2774, 0.25], ["O", "12l", 0.0873, 0.41, 0.1144]], "relaxed_in": "r²SCAN", "starting_structure": "a measured one from the Crystallography Open Database"}, "values": {"powder_d_pm_per_V": 0.41, "largest_d_with_pump_and_harmonic_polarised_alike_pm_per_V": 0.6, "light_polarised_for_that_d": "along [1 −1 0]", "d_pm_per_V": {"d22": 0.6}, "refractive_indices_for_light_polarised": {"across c": 1.665, "along c": 1.645}, "miller_ratio_pm_per_V": 0.077}, "measured": ["Measured: refractive index 1.685 (pabstite, at 589 nm, in the basal plane).", "Measured: refractive index 1.674 (pabstite, at 589 nm, along c)."], "ground_state": {"method": "r²SCAN", "program": "dft", "energy_above_hull_meV_per_atom": 0, "magnetic_order": "none"}, "run_times": {"this_property": ["r²SCAN DFPT Raman tensors and χ⁽²⁾ with their ground state (28 atoms, 18 k-points, 48-point k-mesh for the density and further k-points of its own for the field's response): 84 s on 16 vCPUs (AMD EPYC)."]}}